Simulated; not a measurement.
{"formula": "FrFeMo2O8", "space_group": "P-3", "property": "effective masses", "method": {"name": "r²SCAN+U without spin–orbit coupling or phonons, as the bare bands' conductivity masses, averaged over each edge's carriers at 300 K", "program": "The DFT code and BoltzTraP2 26.3.1"}, "notes": ["A carrier's mass is the harmonic mean over directions.", "The distance to the next band is the least at one k-point, among the states within 0.1 eV of the edge.", "The masses are averaged over magnetic domains.", "The moments are held in their order, which a real crystal may have lost at 300 K. Another order, even of nearly the same energy, can halve or double a heavy mass.", "Values are capped at 50 mₑ. A heavier mass is only rough, and the interpolation's noise can make it far too light.", "These masses can depend strongly on the U, and with the same U two codes differed by a quarter in one of our tests. Real carriers in such a crystal may hop as small polarons, which are left out.", "The remaining notes are on the crystal's structure and ground state.", "Nearly all the compounds of Fr from which the hull is built are copies of like elements' compounds, so a missing competing phase is likelier than usual.", "In our tests on oxides, the gap in r²SCAN with a U missed measured ones by 0.5 eV on average, and was about as often too wide as too narrow.", "r²SCAN+U can choose the wrong magnetic order, or give one to a crystal that really has none."], "caution": "Some of these results are doubtful; see the notes after them.", "structure": {"cell": {"a": 5.569, "c": 8.487}, "sites": [["Fr", "1a", 0, 0, 0], ["Fe", "1b", 0, 0, 0.5], ["Mo", "2d", "1/3", "2/3", 0.3002], ["O", "2d", "1/3", "2/3", 0.0968], ["O", "6g", 0.0871, 0.3254, 0.3628]], "relaxed_in": "r²SCAN+U (U = 2.5 eV on Fe and 2.7 eV on Mo)", "starting_structure": "a guess, made by putting other elements into another crystal's structure, with its cell estimated from like compounds, by learned potentials and a fit to DFT's volumes"}, "values": {"electron_mass_mₑ": 4.1, "electron_masses_by_direction_mₑ": {"in the ab plane": 2.8, "along c": 41}, "electron_density_of_states_mass_mₑ": 6.5, "effective_density_of_conduction_states_at_300_K_per_cm3": 4.1e+20, "distance_to_the_next_conduction_band_of_its_spin_eV": 0.06, "hole_mass_mₑ": 8.3, "hole_masses_by_direction_mₑ": {"in the ab plane": 5.8, "along c": "over 50"}, "hole_density_of_states_mass_mₑ": 9.3, "effective_density_of_valence_states_at_300_K_per_cm3": 7.1e+20, "distance_to_the_next_valence_band_of_its_spin_eV": 0.01}, "ground_state": {"method": "r²SCAN+U", "program": "dft", "energy_above_hull_meV_per_atom": 0, "magnetic_order": "antiferromagnetic"}, "notes_on_the_results": {"notes": ["Holes: 5.78 mₑ in the ab plane and 59 along c, with a harmonic mean of 8.27. Their density-of-states mass, with all bands and valleys, is 9.32 mₑ. At the edge's own wavevector, the next band of its spin lies 0.03 eV lower. Among the states within 0.1 eV of the edge, that vertical distance falls to about 0.01 eV.", "The magnetic cell is twice as large as the crystal's primitive cell. That folds the bands, so the next band can be the same one, brought from another wavevector."], "on_the_method": {"known_error": "We have no test on magnets or on bands as narrow as its electrons' and holes', whose masses depend strongly on the functional and the U, and whose real carriers often hop as small polarons."}}, "run_times": {"this_property": ["r²SCAN+U single point with band energies, 5 runs (24 atoms, 96 k-points, spin-polarised): from 1.8 min (bands at 271 k-points) to 5.8 min (bands at 293 k-points) on 16 vCPUs, summing to 13 min.", "BoltzTraP2, band interpolation and Boltzmann transport (24 atoms, 22 bands, 593 irreducible k-points): 9 s on 4 vCPUs (AMD EPYC).", "Together these used 3.6 vCPU-hours."]}}